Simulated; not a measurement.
{"formula": "MgNb2O4", "space_group": "Pbcm", "property": "band gap under pressure", "method": {"name": "r²SCAN, from cells of slightly less and more volume with the shape and atoms relaxed, at 0 K", "program": "dft", "known_error": "In our tests of r²SCAN on nine mostly stiff crystals without moments, the gap's dE/d ln V was on average 1.0 eV from the measured one and its dE/dP 7 meV per GPa, though a soft crystal's error per GPa can be many times that."}, "notes": ["The remaining notes are on the crystal's structure and ground state.", "The crystal lies 37 meV per atom above another structure of this formula, one from our own calculations in space group Pnnm.", "The gap in r²SCAN is typically 20 to 30% too narrow, by our tests."], "caution": "Some of these results are doubtful; see the notes after them.", "values": {"gap_slope_with_pressure_meV_per_GPa": 8.7, "gap_slope_with_log_volume_eV": -1.5, "least_direct_gap_slope_with_log_volume_eV": -0.8, "hydrostatic_bulk_modulus_GPa": 173}, "structure": {"cell": {"a": 4.997, "b": 11.007, "c": 5.773}, "sites": [["Mg", "4d", 0.1876, 0.0034, 0.25], ["Nb", "4c", 0.344, 0.25, 0], ["Nb", "4d", 0.1603, 0.7443, 0.25], ["O", "4d", 0.477, 0.866, 0.25], ["O", "4d", 0.4948, 0.1298, 0.25], ["O", "8e", 0.0082, 0.1267, 0.5032]], "relaxed_in": "r²SCAN", "starting_structure": "a guess, made by putting other elements into another crystal's structure, and relaxing or resizing it with learned potentials"}, "ground_state": {"method": "r²SCAN", "program": "dft", "energy_above_hull_meV_per_atom": 37, "band_gap_eV": 1.49, "magnetic_order": "none"}, "notes_on_the_results": {"notes": ["With 2% less and more volume (steps of 0.02 in ln V), and the shape and atoms relaxed, the pressure changes by +3.62 and −3.29 GPa, which is a bulk modulus of 173 GPa. Each 1% of volume changes a by 0.27%, b by 0.45% and c by 0.28%.", "The r²SCAN gap changes by +28 meV when squeezed and by −32 meV when stretched, so dE/d ln V is −1.50 eV and dE/dP is 8.7 meV per GPa.", "The least direct gap changes by +16 meV when squeezed and by −16 meV when stretched, so its dE/d ln V is −0.80 eV and its dE/dP is 4.6 meV per GPa.", "A small strain leads to a lower energy, so the structure may be unstable, and these results are for it with its symmetry kept.", "A slope of under 1 eV in the volume is within the method's error, so even its sign is unsure."]}, "run_times": {"this_property": ["r²SCAN relaxation in a fixed cell, 6 runs (28 atoms, 120 k-points): from 15 s (2 steps) to 33 s (5 steps) on 16 vCPUs (AMD EPYC), summing to 2.3 min.", "r²SCAN single point with band energies, 3 runs (28 atoms): from 9 s (36 k-points, bands at 24 k-points) to 11 s (24 k-points, bands at 40 k-points) on 16 vCPUs (AMD EPYC), summing to 30 s.", "Together these used 45 vCPU-minutes."]}}